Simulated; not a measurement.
{"formula": "SrSiO3", "space_group": "P-1", "property": "band gap", "method": {"name": "HSE06, without phonons or spin–orbit coupling, but for the values that name the coupling", "program": "dft"}, "notes": ["The remaining notes are on the crystal's structure and ground state.", "A real form can lie above another if it is made at high pressure or temperature. DFT can also misrank two forms, as r²SCAN puts rutile above anatase, and hcp Co above bcc."], "caution": "The crystal's structure or ground state is in some doubt; see the notes after the results.", "values": {"band_gap_eV": 6.19, "gap_type": "direct", "valence_top_at": "Γ", "conduction_bottom_at": "Γ", "least_direct_gap_eV": 6.19, "band_gap_with_spin_orbit_eV": 6.19}, "structure": {"cell": {"a": 6.944, "b": 6.957, "c": 9.706, "alpha": 69.55, "beta": 83.26, "gamma": 75.48}, "sites": [["Sr", "2i", 0.0788, 0.4124, 0.3374], ["Sr", "2i", 0.2401, 0.2511, 0.9976], ["Sr", "2i", 0.4129, 0.7704, 0.3489], ["Si", "2i", 0.0444, 0.018, 0.7045], ["Si", "2i", 0.2692, 0.7698, 0.9787], ["Si", "2i", 0.3849, 0.6636, 0.7071], ["O", "2i", 0.032, 0.7413, 0.3943], ["O", "2i", 0.1336, 0.6035, 0.0555], ["O", "2i", 0.1364, 0.1009, 0.2611], ["O", "2i", 0.1372, 0.9938, 0.8621], ["O", "2i", 0.2342, 0.894, 0.6222], ["O", "2i", 0.2732, 0.4757, 0.7377], ["O", "2i", 0.3823, 0.8372, 0.0824], ["O", "2i", 0.4254, 0.3718, 0.4003], ["O", "2i", 0.4403, 0.6866, 0.8613]], "relaxed_in": "r²SCAN", "starting_structure": "a calculated one from the Materials Project"}, "ground_state": {"method": "r²SCAN", "program": "dft", "energy_above_hull_meV_per_atom": 16, "band_gap_eV": 5.15, "magnetic_order": "none"}, "notes_on_the_results": {"notes": ["Spin–orbit coupling doesn't change the gap in r²SCAN on this structure, and so is taken not to change HSE06's.", "The remaining notes are on the crystal's structure and ground state.", "The crystal lies 16 meV per atom above another structure of this formula, a measured one (COD 2006166) in space group C2/c."], "on_the_method": {"known_error": "In our tests on 19 crystals other than halides to which it gave over 6 eV, HSE06 missed the measured gap, mostly an edge of absorption, by 0.65 eV on average, and was usually too narrow."}}, "run_times": {"this_property": ["HSE06 single point with band energies (30 atoms, 18 k-points, bands at 3 k-points): 87 s on 16 vCPUs (AMD EPYC).", "r²SCAN+SOC single point with band energies (30 atoms, 24 k-points, with a search for the band edges): 28 min on 16 vCPUs (AMD EPYC).", "Together these used 7.9 vCPU-hours.", "Of these, the runs added for a study of the band edges with spin–orbit coupling used 7.5 vCPU-hours."]}}